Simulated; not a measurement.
{"formula": "Nd", "space_group": "Fm-3m", "property": "optical response and colour of a metal", "method": {"name": "r²SCAN", "program": "our DFT code", "known_error": "In our tests on 21 metals, its reflectance near 633 nm missed the measured one by 4 percentage points in the median, but by 19 to 28 in copper, TiN and AuAl₂, and in an earlier test by 38 in VN."}, "notes": ["The spectrum is that of independent particles, without local fields or spin–orbit coupling. The free electrons' damping isn't calculated, but taken as 0.1 eV. The transitions between bands are smeared by 0.1 eV, and their lifetimes, which would smooth peaks and dips, are left out.", "A reflectance is a flat surface's at normal incidence, and the colour is that of its mirror reflection in daylight. They and ε are means over polarisations. The film is free-standing and has that mean ε, and the sunlight is AM1.5G. The sphere is far smaller than the wavelength, and a value for a range is a mean over photon energy.", "The 4f electrons of Nd are held in the core, so every transition from or to them is missing.", "The lowest plasmon is taken as the first energy at which ε₁ rises through zero with an ε₂ under 2, or under 5 if that zero is sharp. The strongest peak of energy loss can lie far higher.", "The remaining notes are on the crystal's structure and ground state.", "A real form can lie above another if it is made at high pressure or temperature. DFT can also misrank two forms, as r²SCAN puts rutile above anatase, and hcp Co above bcc.", "Nd is calculated as trivalent, with its 4f electrons held in the core, so their moment and levels are left out. Its PAW file is pslibrary's, regenerated with an added f projector that was set by agreement with VASP."], "values": {"lowest_plasmon_eV": 6.72, "interband_onset_eV": null, "reflectance_percent": {"450 nm": 59, "550 nm": 60, "633 nm": 64, "650 nm": 65}, "permittivity_at_633_nm": {"ε1": -9.4, "ε2": 17}, "interband_ε2": {"0.5 eV": 33, "0.75 eV": 45, "1 eV": 48, "1.25 eV": 43, "1.5 eV": 27, "2 eV": 17, "3 eV": 12, "5 eV": 2.1}, "plasmonic_quality_−ε1/ε2_at_633_nm": 0.54, "colour_CIELAB": {"L*": 82, "a*": 1, "b*": 2, "C*": 2}, "sunlight_absorbed_by_an_opaque_piece_percent": 34, "daylight_through_a_10_nm_film_percent": 25, "absorption_of_a_small_sphere_in_water_um2_per_um3": {"400 to 700 nm": 17, "700 to 1350 nm": 3.9}, "mean_interband_ε2_from_800_to_2500_nm": 41}, "structure": {"cell": {"a": 5.219}, "sites": [["Nd", "4a", 0, 0, 0]], "relaxed_in": "r²SCAN", "starting_structure": "a calculated one from the Materials Project"}, "ground_state": {"method": "r²SCAN", "program": "our DFT code", "energy_above_hull_meV_per_atom": 12, "magnetic_order_without_4f_moments": "none"}, "notes_on_the_results": {"notes": ["With the transitions between bands, the lowest plasmon lies at 6.72 eV, where the mean ε₁ rises through zero and ε₂, with the free electrons' part, is 0.80.", "Up to 8 eV, the mean ε₂ of the transitions between bands has local peaks of 48 at 1.0 eV, 3.0 at 5.6 eV and 3.4 at 7.7 eV. It is already over 1 at 0.3 eV, the lowest energy that is looked at, so no onset is given. A clear window, in which it stays under 1 just above the plasmon, is looked for only where the plasmon lies under 5 eV.", "Between 0.5 and 5 eV, a small sphere of it in water absorbs with its most prominent peak at 4.93 eV, where its cross-section for each volume is 241 μm² per μm³ and ε is −3.3 + 2.2i. The sphere's plasmon needs ε₁ near −3.5 and a small ε₂.", "The remaining notes are on the crystal's structure and ground state.", "Another structure of this formula, a measured one (COD 9008526) in space group P6_3/mmc, lies 12 meV per atom below the crystal."]}, "run_times": {"this_property": ["Our DFT code, r²SCAN single point with independent-particle optics (1 atom, 12×12×12 k-mesh, 16 empty bands): 8 s on 4 vCPUs (AMD EPYC)."]}}